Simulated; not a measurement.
{"formula": "RbBaPS4", "space_group": "Pnma", "property": "surface energy and band edges", "of": {"face": "(1 0 0)", "termination": "RbS2, with Ba at 0.74 Å beneath it as cut"}, "method": {"name": "r²SCAN+rVV10 on a slab, with HSE06 for the band edges that are marked so", "program": "dft", "known_error": "In our tests on ten faces, ionisation energies were on average 0.4 eV off in HSE06 and 0.8 in r²SCAN, and up to 1.1 and 1.7 too low (MgO), and seven faces' affinities 0.3 and 0.4 eV off on average, and up to 0.9 and 1.2; the surface energy is untested."}, "notes": ["The cut breaks 8.9 Rb–S (3.45 to 3.83 Å) and 5.9 Ba–S (3.13 to 3.23 Å) bonds per nm², for the two new faces together.", "The slab is bare and stoichiometric. A learned potential (PET-OMat) chose its cut and starting positions, from which r²SCAN+rVV10 relaxed it, with its middle held. A reconstruction may have been missed.", "The remaining notes are on the crystal's structure and ground state.", "The gap in r²SCAN+rVV10 is typically 20 to 30% too narrow, by our tests."], "structure": {"cell": {"a": 11.433, "b": 6.711, "c": 10.051}, "sites": [["Rb", "4c", 0.0853, 0.25, 0.1558], ["Ba", "4c", 0.1496, 0.25, 0.6041], ["P", "4c", 0.3153, 0.25, 0.892], ["S", "4c", 0.4095, 0.25, 0.0658], ["S", "4c", 0.4202, 0.25, 0.7266], ["S", "8d", 0.213, 0.0018, 0.8831]], "relaxed_in": "r²SCAN+rVV10", "starting_structure": "a calculated one from the Materials Project", "slab": {"atoms": 56, "thickness_A": 22.9, "surface_cell": {"a": 6.71, "b": 10.05, "gamma": 90.0}}}, "values": {"surface_energy_J_per_m2": 0.35, "ionisation_energy_eV": 4.86, "electron_affinity_eV": 2.34, "ionisation_energy_hse06_eV": 5.27, "electron_affinity_hse06_eV": 2.02, "gap_at_face_eV": 2.52, "tensile_surface_stress_averaged_over_directions_N_per_m": 0.2, "outer_atoms_move_out_from_slab_middle_A": {"Rb": -0.29, "S": 0.02}}, "ground_state": {"method": "r²SCAN+rVV10", "program": "dft", "energy_above_hull_meV_per_atom": 0, "magnetic_order": "none"}, "run_times": {"this_property": ["The learned potential PET-OMat, first guess at the structure, which DFT may not use (28 atoms): 8 s on 4 vCPUs (Intel Xeon).", "The learned potential PET-OMat, screening and relaxations of candidate slabs, 3 runs (at most 128 atoms): from 90 s (1 face) to 13 min (14 faces) on 16 vCPUs (AMD EPYC), summing to 17 min.", "r²SCAN+rVV10 relaxation in a fixed cell, 6 runs (cell with vacuum): from 20 s (28 atoms, 6 k-points, 5 steps) to 55 s (84 atoms, 4 k-points, 5 steps) on 16 vCPUs (AMD EPYC), summing to 4.0 min.", "r²SCAN+rVV10 single point, 9 runs: from 9 s (28 atoms, 24 k-points) to 56 s (84 atoms, 4 k-points, cell with vacuum) on 16 vCPUs (AMD EPYC), summing to 3.7 min.", "r²SCAN+rVV10 single point, 3 runs (28 atoms): from 19 s (18 k-points) to 25 s (4 k-points, cell with vacuum) on 4 vCPUs (AMD EPYC), summing to 66 s.", "r²SCAN+rVV10 single point with band energies, 3 runs (cell with vacuum): from 35 s (56 atoms, 6 k-points, bands at 14 k-points) to 2.0 min (84 atoms, 6 k-points, bands at 14 k-points) on 16 vCPUs (AMD EPYC), summing to 4.2 min.", "r²SCAN+rVV10 single point with band energies, 2 runs (28 atoms, bands at 1 k-point): 19 s (12 k-points) and 22 s (18 k-points) on 4 vCPUs (AMD EPYC).", "HSE06 single point (28 atoms, 18 k-points): 35 s on 32 vCPUs (AMD EPYC).", "HSE06 single point, 3 runs (cell with vacuum): from 33 s (28 atoms, 4 k-points) to 72 s (56 atoms, 2 k-points) on 16 vCPUs (AMD EPYC), summing to 2.8 min.", "HSE06 single point with band energies (28 atoms, 18 k-points, bands at 1 k-point): 30 s on 32 vCPUs (AMD EPYC).", "Together these used 9.3 vCPU-hours.", "These runs were for 3 cuts of its faces together."]}}